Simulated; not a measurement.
{"formula": "MgNi2O4", "space_group": "Cm", "property": "effective masses", "method": {"name": "r²SCAN+U without spin–orbit coupling or phonons, as the bare bands' conductivity masses, averaged over each edge's carriers at 300 K", "program": "The DFT code and BoltzTraP2 26.3.1", "known_error": "We have no test on magnets, whose masses depend strongly on the functional and the U."}, "notes": ["A carrier's mass is the harmonic mean over directions.", "The distance to the next band is the least at one k-point, among the states within 0.1 eV of the edge.", "A density-of-states mass is that of one band with both spins which would hold as many carriers.", "The moments are held in their order, which a real crystal may have lost at 300 K. Another order, even of nearly the same energy, can halve or double a heavy mass.", "Values are capped at 50 mₑ. A heavier mass is only rough, and the interpolation's noise can make it far too light.", "These masses can depend strongly on the U, and with the same U two codes differed by a quarter in one of our tests. Real carriers in such a crystal may hop as small polarons, which are left out.", "Coordinates of k are in the reciprocal axes of the conventional cell.", "The remaining notes are on the crystal's structure and ground state.", "In our tests on oxides of divalent Mn or Ni, the gap in r²SCAN with a U was mostly too narrow, by up to 1.8 eV.", "r²SCAN+U can choose the wrong magnetic order, or give one to a crystal that really has none.", "With a U, an order of the d orbitals can distort a crystal far more than it really does."], "caution": "Some of these results are doubtful; see the notes after them.", "structure": {"cell": {"a": 10.057, "b": 5.797, "c": 14.3, "beta": 90.88}, "sites": [["Mg", "2a", 0, 0, 0], ["Mg", "2a", 0.0059, 0, 0.6173], ["Mg", "2a", 0.0133, 0, 0.2349], ["Mg", "2a", 0.3337, 0, 0.6661], ["Mg", "2a", 0.3491, 0, 0.9006], ["Mg", "2a", 0.6634, 0, 0.3343], ["Ni", "2a", 0.1715, 0, 0.45], ["Ni", "2a", 0.3384, 0, 0.2833], ["Ni", "2a", 0.5066, 0, 0.117], ["Ni", "2a", 0.6745, 0, 0.9502], ["Ni", "2a", 0.6759, 0, 0.568], ["Ni", "2a", 0.8427, 0, 0.7837], ["Ni", "4b", 0.0916, 0.2493, 0.7834], ["Ni", "4b", 0.2565, 0.2501, 0.117], ["Ni", "4b", 0.42, 0.2496, 0.4505], ["O", "2a", 0.0192, 0, 0.3722], ["O", "2a", 0.1552, 0, 0.7143], ["O", "2a", 0.1922, 0, 0.1851], ["O", "2a", 0.323, 0, 0.5288], ["O", "2a", 0.3555, 0, 0.0378], ["O", "2a", 0.4835, 0, 0.3816], ["O", "2a", 0.5286, 0, 0.8518], ["O", "2a", 0.6575, 0, 0.1964], ["O", "2a", 0.6935, 0, 0.7041], ["O", "2a", 0.8206, 0, 0.0486], ["O", "2a", 0.855, 0, 0.5202], ["O", "2a", 0.9944, 0, 0.8628], ["O", "4b", 0.0837, 0.2274, 0.5215], ["O", "4b", 0.0949, 0.2764, 0.0455], ["O", "4b", 0.2537, 0.2763, 0.8547], ["O", "4b", 0.2588, 0.2233, 0.3783], ["O", "4b", 0.4183, 0.2241, 0.1884], ["O", "4b", 0.4302, 0.2739, 0.7121]], "relaxed_in": "r²SCAN+U (U = 2.4 eV on Ni)", "starting_structure": "a calculated one from the Materials Project"}, "values": {"electron_mass_mₑ": 1.1, "electron_masses_by_direction_mₑ": {"at 7° from [101]": 1.0, "at 13° from [10−1]": 1.1, "along b": 1.2}, "electron_density_of_states_mass_mₑ": 1.1, "effective_density_of_conduction_states_at_300_K_per_cm3": 2.7e+19, "conduction_bottom_at": "zone-boundary point k = (0.5, 0.5, 0)", "distance_to_the_next_conduction_band_of_its_spin_eV": 0.18, "distance_to_the_conduction_bottom_of_the_other_spin_eV": 0.31, "hole_mass_mₑ": 2.9, "hole_masses_by_direction_mₑ": {"along b": 1.7, "along a": 2.2, "along c": "over 50"}, "hole_density_of_states_mass_mₑ": 1.8, "effective_density_of_valence_states_at_300_K_per_cm3": 6.2e+19, "valence_top_at": "Γ", "distance_to_the_next_valence_band_of_its_spin_eV": 0.04, "distance_to_the_valence_top_of_the_other_spin_eV": 1.11}, "ground_state": {"method": "r²SCAN+U", "program": "dft", "energy_above_hull_meV_per_atom": 44, "magnetic_order": "ferrimagnetic"}, "notes_on_the_results": {"notes": ["Holes, whose edge lies at Γ: 1.73 mₑ along b, 2.17 along a and 90 along c, with a harmonic mean of 2.86. Their density-of-states mass, that of one band with both spins which would hold as many carriers as all their valleys do, is 1.82 mₑ. At the edge's own wavevector, the next band of its spin lies 0.09 eV lower. Among the states within 0.1 eV of the edge, that vertical distance falls to about 0.04 eV. The other spin's edge lies about 1.11 eV lower.", "The gap of these bands, 0.19 eV, is well under HSE06's, 1.44, but HSE06 can overstate the gaps of such compounds, so either may be the nearer.", "The real crystal may be a metal, without these band edges.", "The remaining notes are on the crystal's structure and ground state.", "The crystal's relaxation began in space group P3m1 with 42 atoms in the primitive cell, and didn't keep that symmetry.", "Another structure of this formula, one from our own calculations in space group Imma, lies 41 meV per atom below the crystal.", "In rougher runs, whose k-points may differ, another magnetic order lies only 3.9 meV per magnetic atom above the one that is given, and has a gap in r²SCAN+U that is about 0.3 eV wider."]}, "run_times": {"this_property": ["r²SCAN+U single point with band energies, 10 runs (42 atoms, 120 k-points, spin-polarised): from 1.7 min (bands at 7 k-points) to 5.3 min (bands at 160 k-points) on 16 vCPUs (AMD EPYC), summing to 37 min.", "BoltzTraP2, band interpolation and Boltzmann transport (42 atoms, 13 bands, 527 irreducible k-points): 20 s on 4 vCPUs (AMD EPYC).", "Together these used 9.8 vCPU-hours."]}}